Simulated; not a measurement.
{"formula": "HfTi2Te", "space_group": "Pnma", "property": "Bader charges", "method": {"name": "r²SCAN, with Bader's analysis of the density", "program": "our DFT code", "known_error": "In our tests on over 100 crystals, our DFT code's and VASP's mean charges of an element differed by 0.01 e in the median, and by about 0.3 e at most, in perchlorates, where our DFT code's match a calculation with all the electrons."}, "notes": ["A Bader charge is not an oxidation state: in a salt it's usually smaller, and in an alloy it also counts how the atoms share the space.", "Our own script averages the atoms' charges, and gives any maximum of the density on a bond between two like atoms of a non-metal or metalloid to those atoms.", "Electrons between the atoms, as in an electride, count as an atom's unless the density has a maximum there.", "The values leave out spin–orbit coupling."], "caution": "The crystal's structure or ground state is in some doubt; see the notes after the results.", "values": {"mean_charges_e": {"Hf": 0.7, "Ti": 0.51, "Te": -1.72}, "mean_basin_volumes_Å3": {"Hf": 19.1, "Ti": 15.2, "Te": 29.1}}, "structure": {"cell": {"a": 7.066, "b": 3.79, "c": 11.734}, "sites": [["Hf", "4c", 0.2376, 0.25, 0.1776], ["Ti", "4c", 0.3255, 0.25, 0.4881], ["Ti", "4c", 0.4604, 0.25, 0.9157], ["Te", "4c", 0.0759, 0.25, 0.8247]], "relaxed_in": "r²SCAN", "starting_structure": "a calculated one from the Alexandria database"}, "ground_state": {"method": "r²SCAN", "program": "our DFT code", "energy_above_hull_meV_per_atom": 40, "magnetic_order": "ferrimagnetic", "kind_of_order_is_decided_in_this_method": false}, "notes_on_the_results": {"notes": ["The remaining notes are on the crystal's structure and ground state.", "DFT often gives a metal weak moments that the real one lacks, so this one's may not be real."]}, "run_times": {"this_property": ["Our DFT code, r²SCAN single point with Bader charges (16 atoms, 270 k-points, spin-polarised): 1.7 min on 16 vCPUs (AMD EPYC)."]}}